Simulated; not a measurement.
{"formula": "Eu2GeO4(CO3)", "space_group": "P-1", "property": "Mössbauer parameters", "of": {"nucleus": "151Eu"}, "method": {"name": "r²SCAN", "program": "dft", "known_error": "In our tests its isomer shifts missed 26 measured ones by 1.3 mm/s on average, of a range of 14."}, "notes": ["The parameters are for atoms at rest. Velocities are for the γ ray of 21.54 keV. The coupling is eQVzz, for the ground level's tabulated quadrupole moment Q of +903 mb (Stone, IAEA, INDC(NDS)-0833, 2021). A site's number counts its element's sites in the structure's order.", "The isomer shift is against EuF₃, from the density at the nucleus by a straight line that is fitted to the measured shifts of 26 sites. It spreads the shifts of Eu(II) about half as widely again as they are measured. For Eu(III) it has held only in oxides and a fluoride. Beside Cl and Br, r²SCAN left that ion partly divalent, and its shift 4 mm/s too low. We haven't compared this nucleus's calculated couplings with measured ones.", "Spin–orbit coupling is left out, which can move the gradients at and beside Eu. In our tests it moved some heavy elements' by next to nothing, and Bi's in Bi₂Se₃ by over half.", "The gradients are those of the magnetic state, whose order, uneven filling of the orbitals or slight distortion can give a site a gradient or an asymmetry that the structure's symmetry forbids.", "The line was fitted to shifts from −13.6 to +0.8 mm/s, so one outside that range may be further off.", "The remaining notes are on the crystal's structure and ground state.", "r²SCAN puts Eu's filled 4f levels too high, which narrows the gap of a compound of divalent Eu or closes it, and its volume can be 5% too small. It also binds trivalent Eu too weakly, by about 0.6 eV for each Eu atom beyond its usual error, in our test against measurement.", "Beside the open 4f shell of trivalent Ce, Eu or Yb, the gap in r²SCAN usually opens at the 4f levels, and was 4 to 8 times too narrow in our tests on five oxides.", "r²SCAN can choose the wrong magnetic order, or give one to a crystal that really has none."], "caution": "The crystal's structure or ground state is in some doubt; see the notes after the results.", "structure": {"cell": {"a": 6.675, "b": 6.78, "c": 6.877, "alpha": 97.43, "beta": 115.93, "gamma": 92.08}, "sites": [["Eu", "2i", 0.2431, 0.3277, 0.3163], ["Eu", "2i", 0.2522, 0.0873, 0.7996], ["Ge", "2i", 0.2379, 0.8401, 0.2577], ["C", "2i", 0.3027, 0.5918, 0.7709], ["O", "2i", 0.0317, 0.2514, 0.9431], ["O", "2i", 0.1602, 0.7185, 0.7571], ["O", "2i", 0.1628, 0.0251, 0.4168], ["O", "2i", 0.2302, 0.4102, 0.67], ["O", "2i", 0.3778, 0.6612, 0.4092], ["O", "2i", 0.3913, 0.9828, 0.1639], ["O", "2i", 0.4878, 0.3538, 0.1215]], "relaxed_in": "r²SCAN", "starting_structure": "a guess, made by putting other elements into another crystal's structure, and relaxing or resizing it with learned potentials"}, "values": {"sites": {"Eu1": {"isomer_shift_mm_per_s": 0.9, "quadrupole_coupling_mm_per_s": null}, "Eu2": {"isomer_shift_mm_per_s": 0.8, "quadrupole_coupling_mm_per_s": null}}, "mean_isomer_shift_mm_per_s": 0.9}, "ground_state": {"method": "r²SCAN", "program": "dft", "energy_above_hull_meV_per_atom": 0, "magnetic_order": "ferromagnetic"}, "notes_on_the_results": {"notes": ["At Eu1 the calculation gives a quadrupole coupling eQVzz of +22.85 mm/s, from Vzz = +18.2 at 88° to its shortest bond (to O) and η = 0.65, with Vzz in 10²¹ V/m².", "At Eu2 the calculation gives a quadrupole coupling eQVzz of −10.45 mm/s, from Vzz = −8.31 at 17° to its shortest bond (to O) and η = 0.87, with Vzz in 10²¹ V/m².", "No quadrupole coupling is given as a value, since the f shell isn't half full, and this calculation can't be relied on for which of its orbitals are filled.", "No hyperfine field is given, since in our tests at Eu and Gd its contact part was 3 to 8 times the whole measured field.", "The remaining notes are on the crystal's structure and ground state.", "Its Eu has a moment of about 6 μB, which marks it as trivalent, or nearly so. The real trivalent ion has no moment in its ground state, since its orbital moment, which is left out here, cancels its spin. r²SCAN also puts its one empty majority-spin 4f level at or just above the Fermi level, which closes any real gap or makes it far too narrow."]}, "run_times": {"this_property": ["r²SCAN single point with electric field gradients (22 atoms, 168 k-points, spin-polarised): 5.9 min on 32 vCPUs (Intel Xeon)."]}}